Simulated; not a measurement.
{"formula": "YSc2", "space_group": "C2/m", "property": "relaxed structure and formation energy", "method": {"name": "r²SCAN", "program": "dft", "known_error": "On alloys and other crystals with few anions or none in our tests, it missed measured formation enthalpies by 0.05 eV per atom and volumes by 1.5% on average. Its competing phases and elements may have used any of our builds. Put on one zero, their energies agreed within 0.13 meV per atom in nine of ten, but about one magnetic run in fifty ended in another state."}, "notes": ["A learned potential took the relaxation's first steps, and DFT finished it. No distortion of lower symmetry was looked for, except any that an order of spins or orbitals brings, so the crystal may be unstable against one.", "The hull is built from a list of measured and predicted phases of these elements, in the same method. Most of those were relaxed by a learned potential and then loosely by DFT, which in a few left the potential's cell as it was.", "In our tests the cohesive energies of 22 transition metals missed by 0.4 eV per atom on average, and a compound carries its elements' errors in proportion.", "The states at the Fermi level are averaged over about 0.1 eV.", "A label such as Sc1 counts that element's sites, in the structure's order.", "The formation energy is relative to hcp Y (ferromagnetic in r²SCAN, unlike the real metal; the moments lower that metal by about 40 meV per Y atom) and hcp Sc (ferromagnetic in r²SCAN, unlike the real metal; the moments lower that metal by about 40 meV per Sc atom).", "Our list of phases has no other structure of this formula, so none was compared.", "r²SCAN can give a metal moments that are too large, or that the real one lacks, and can choose the wrong order."], "values": {"formation_energy_eV_per_atom": 0.038, "energy_above_hull_meV_per_atom": 38, "cohesive_energy_eV_per_atom": 4.02, "band_gap_eV": 0.0, "states_at_fermi_level_per_eV_per_atom": 0.77, "unenhanced_sommerfeld_coefficient_mJ_per_K2_per_mol_of_atoms": 1.81, "density_g_per_cm3": 3.57, "volume_Å3_per_atom": 27.71, "magnetic_order": "antiferromagnetic", "kind_of_order_is_decided_in_this_method": true, "net_moment_μB_per_formula_unit": 0.0, "dimensions_of_bonding": 3, "is_polar": false, "nearest_neighbours_Å": {"Sc–Sc": 3.23, "Y–Sc": 3.32}, "neighbours": {"Y": "8 Sc at 3.32 to 3.47 Å and 4 Y (2 at 3.44 and 2 at 3.57 Å) [anticuboctahedron]", "Sc1": "9 Sc at 3.23 to 3.48 Å and 3 Y (1 at 3.32 and 2 at 3.47 Å) [anticuboctahedron]", "Sc2": "7 Sc at 3.24 to 3.63 Å and 5 Y (2 at 3.34, 1 at 3.41 and 2 at 3.45 Å) [anticuboctahedron]"}, "lowest_mixture_of_other_formulas": [{"formula": "Sc", "share_of_atoms": 0.667}, {"formula": "Y", "share_of_atoms": 0.333}], "energy_above_that_mixture_meV_per_atom": 38}, "structure": {"cell": {"a": 12.384, "b": 3.439, "c": 8.072, "beta": 104.71}, "sites": [["Y", "4i", 0.1854, 0, 0.143], ["Sc", "4i", 0.1338, 0, 0.5276], ["Sc", "4i", 0.4688, 0, 0.2076]], "relaxed_in": "r²SCAN", "before_relaxation": {"source": "a calculated one from the Alexandria database", "space_group": "C2/m", "cell": {"a": 12.146, "b": 3.44, "c": 8.011, "beta": 103.7}, "sites": [["Y", "4i", 0.185, 0, 0.139], ["Sc", "4i", 0.1382, 0, 0.5241], ["Sc", "4i", 0.468, 0, 0.2129]]}}, "notes_on_the_results": {"notes": ["The relaxed crystal is itself among the listed phases, one from Alexandria."]}, "run_times": {"relaxation_and_ground_state": ["The learned potential PET-MAD, first guess at the structure, which DFT may not use (6 atoms): 10 s on 4 vCPUs (AMD EPYC).", "r²SCAN single point, 11 runs (6 atoms): from 14 s (288 k-points, light settings) to 70 s (288 k-points, spin-polarised, light settings) on 4 vCPUs (AMD EPYC), summing to 7.5 min.", "r²SCAN single point, 28 runs (spin-polarised): from 11 s to 75 s (both of those: 12 atoms, 144 k-points, light settings) on 16 vCPUs (AMD EPYC), summing to 12 min.", "r²SCAN relaxation, 3 runs (spin-polarised): from 25 s (6 atoms, 240 k-points, 5 steps) to 50 s (12 atoms, 140 k-points, 6 steps) on 16 vCPUs (AMD EPYC), summing to 1.9 min.", "r²SCAN single point with band energies (12 atoms, 288 k-points, bands at 206 k-points, spin-polarised): 72 s on 16 vCPUs (AMD EPYC).", "Together these used 4.6 vCPU-hours."]}}